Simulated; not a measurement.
{"fragment": "SiHF2", "formula": "SiHF2", "face": "TaSi₂(10-12)", "about": "Part of a network of reactions for the thermal atomic layer deposition of TaSi2 on itself. The slab was cut from the crystal at rev-vdW-DF2's lattice (a = 4.800, c = 6.586 Å), and is 7.6 Å thick, with its lowest 52% of atoms held and Si outermost. In rev-vdW-DF2 it had the lowest surface energy of 24 endings of 6 low-index faces that aren't polar, each in its smallest cell, at chemical potentials midway between those of the film's equilibria with its two neighbouring solids. In rev-vdW-DF2's tests of this slab with Cl, CO and an adatom, a finer k-mesh than the energies' moved an energy of adsorption by up to 0.009 eV (0.6%), a wider cell (where the site was the same) by 0.01 eV (0.7%), and more held layers by 0.06 eV (3.8%), where the percentages are of those energies' mean size.", "method": "Plane-wave PAW DFT. rev-vdW-DF2 made the structures and vibrations, from starts that learned potentials proposed, and r²SCAN+rVV10, optB88-vdW and RPBE are single points on those structures. optB88-vdW is close kin to rev-vdW-DF2, so their agreement shows little, and RPBE has no dispersion, so it binds large fragments too weakly. A star marks what is adsorbed. Each fragment is alone in its cell on a clean face, where a film that grows is crowded and rough. Energies are electronic, with no zero-point energy unless they say so. The slab is Ta27Si60, with its lowest 45 atoms held, in a cell of 1.53 nm² by 22.5 Å, with a dipole correction. Its k-mesh is 2×2 shifted for structures and 3×3 shifted for energies, which are extrapolated from a Gaussian smearing of 0.2 eV. Each energy had a search for lower electronic states. rev-vdW-DF2's also tested for a magnet, and the other methods have spin only where it found one. Free molecules and solids were relaxed in rev-vdW-DF2 too, in cells and meshes of their own, and each method has one cutoff for them and the slab. Atoms count as bonded within 1.22 times the sum of their covalent radii plus 0.1 Å, and hollows of different stacking aren't told apart. Wavenumbers are with the slab held still, so by the reduced mass the stretch of a bond to one of its atoms is too low, by up to about half where that atom is much the lighter.", "search": "The learned potential PET-MAD relaxed 48 starts, which were made by docking it at random sites. It then tried 32 changes to the lowest. Another learned potential relaxed 96 more starts. DFT relaxed 5 of the proposed structures.", "known_errors": ["Against 9 binding energies of H, O and small molecules on Ru, Rh and Ir, derived from measurements, the mean absolute error was 0.33 eV (29% of the mean size) in rev-vdW-DF2, 0.49 (43%) in r²SCAN+rVV10, 0.33 (29%) in optB88-vdW and 0.29 (25%) in RPBE. In rev-vdW-DF2, all of them were too strong. RPBE's error is mostly that of NH₃ and two alkanes, which it binds too weakly or not at all. In rev-vdW-DF2, 7 differences between them of over 0.2 eV (0.61 on average) were 25% off, and 100% had the right sign. So rev-vdW-DF2 missed our pass mark (0.2 eV and 25%, with differences under 50% off and 85% right in sign). Trends between faces are barely tested. No measured case had a halogen, a precursor or a large ligand, or was on Mo or a compound.", "A random 75 early fragments were searched again, about three times as hard and from another seed. In rev-vdW-DF2 that found a state over 0.1 eV lower (3% of a mean formation energy) in 6 of them, by at most 0.8 eV. The larger ones among them had had about 50 to 65 starts on PET-MAD, where later ones have 112."], "first_starts_that_became_something_else_on_PET-MAD": {"SiHF* + F*": 3, "SiF2* + H*": 2}, "formation_energy_eV": {"reaction": "2 HF(g) + SiH4(g) → SiHF2* + 2.5 H2(g)", "rev-vdW-DF2": -3.14, "r²SCAN+rVV10": -3.33, "optB88-vdW": -3.15, "RPBE": -2.31, "range": "1.02 eV, 34% of their mean size (0.19 eV without RPBE)", "signs": "agree"}, "in_rev-vdW-DF2": {"bonded": "Si to 1 Si and 2 Ta; H to 1 Ta", "bonds_to_the_slab_Å": {"Si2–Ta(s)": [2.6, 2.88], "Si2–Si(s)": [2.79], "H3–Ta(s)": [1.93]}, "own_bonds_Å": {"F1–Si2": 1.62, "Si2–H3": 1.65, "Si2–F4": 1.63}, "bader_charge_e": -0.54, "bader_charges_e": {"F1": -0.85, "Si2": 1.82, "H3": -0.64, "F4": -0.87}, "work_function_eV": {"clean": 4.94, "with_it": 5.2}, "d_band_centre_of_the_bonded_atoms_when_clean_eV": 0.62, "largest_move_of_a_slab_atom_Å": 0.21, "wavenumbers_cm-1": "71 96 108 172 178 272 360 634 773 808 1276 1513", "poses_and_their_eV_above_it_on_the_structures_mesh": [["Si to 1 Si and 2 Ta; H to 1 Ta", 0.0], ["Si to 1 Si and 1 Ta; H to 1 Ta", 0.01], ["Si to 1 Si and 2 Ta; H to 1 Ta", 0.07], ["Si to 1 Si and 1 Ta; H to 1 Ta", 0.13]], "structure_Å": "F1 0.00 0.00 2.53; Si2 -0.90 -0.49 1.27; H3 -1.45 0.99 0.81; F4 -2.25 -0.91 2.07; Ta(s) -1.18 1.14 -1.09; Ta(s) 0.18 -1.72 -0.74; Si(s) 1.28 0.66 -0.03"}, "run_times": ["a search for a fragment's poses with the learned potential PET-MAD (91 atoms): 202 s on 16 vCPUs (AMD EPYC).", "relaxations with a learned potential, and not DFT (91 atoms): 15 s on one shared H100.", "rev-vdW-DF2 relaxation of a slab, 6 runs (87 to 91 atoms): 36 to 75 s each on 16 vCPUs (AMD EPYC).", "rev-vdW-DF2 single point on a slab, with a search for lower electronic states, 3 runs (87 to 91 atoms): 24 to 279 s each on 16 vCPUs (AMD EPYC).", "r²SCAN+rVV10 single point on a slab, with a search for lower electronic states, 2 runs (87 to 91 atoms): 109 to 152 s each on 16 vCPUs (AMD EPYC).", "optB88-vdW single point on a slab, with a search for lower electronic states, 2 runs (87 to 91 atoms): 45 to 47 s each on 16 vCPUs (AMD EPYC).", "RPBE single point on a slab, with a search for lower electronic states, 2 runs (87 to 91 atoms): 39 to 47 s each on 16 vCPUs (AMD EPYC).", "rev-vdW-DF2 force constants of an adsorbate by finite differences in the DFT code (91 atoms): 327 s on 16 vCPUs (AMD EPYC)."]}